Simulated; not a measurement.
{"property": "the formation energy and dipole of a step, from a vicinal face", "crystal": "bcc W", "terrace": "(110)", "step": "the step along [001]", "vicinal_face": "(750)", "PBEsol_sizes_ang": {"terraces' width": 13.39, "step's period": 3.16, "step's height": 2.23}, "series": ["The step along [001] on W(110), by the terraces' width", "The step along [001] between (110) terraces, on the (750) faces of bcc crystals, by the crystal"], "method": "Plane-wave PAW DFT in VASP 6.6.1, in r²SCAN+rVV10, PBEsol, RPBE and LDA, with the dataset W_sv (made for PBE), a cutoff of 400 eV and 0.3 eV of first-order Methfessel–Paxton smearing, from which the energies are extrapolated to none. In rVV10, b is 11.95. PBEsol relaxed the atoms, keeping their symmetry, until no force passed 0.006 eV/Å, with rough real-space projectors and 20 k-points in the whole zone. Each method's energy is a single point on that structure, stretched to the method's own bulk lattice, on 96 k-points in PBEsol and as dense a mesh in the others. Each slab's energy includes a small correction for the truncation of its Ewald sum. The runs have no spin. There is no spin–orbit, zero-point or thermal term. No reconstruction was tried, though some real faces and edges have one.", "definitions": "A vicinal face is a regular staircase of terraces and steps, each one layer high. The step's energy is the face's energy less that of its terraces, for each period or length of step, so it includes the steps' interaction at this spacing. The terraces' part is read from a straight line through the energies of relaxed flat slabs of 4 to 12 layers, whose single points have 1505 k-points, at as many W atoms for the area projected on the terrace. That fit, and the mean that gives the terrace's work function, weight the thicker slabs more. The dipole is the fall in the work function from the flat terrace's, times the face's area for each period of step and the vacuum's permittivity, and is positive with its positive end outward. Each slab was cut from the bulk crystal with a centre of inversion, so that its two faces are alike, and no atom is held. Lengths are in Å, and atoms are listed from the outermost in. Neighbours are those within 3.28 Å as cut. An atom's move and the mean change in its distances to them are from the slab as cut. Its d centre is the mean energy of its filled d states, relative to the Fermi level.", "known_errors": "This method missed our check against 13 measured step energies, some of which are free energies at high temperature. r²SCAN+rVV10's median error was 17% (PBEsol 11%, LDA 14%, RPBE 41%), within our mark of 20%, but only 61% of clearly different pairs came in the right order, where we asked for 80%. Its eight values on Cu, Ag, Pt and Pb were all within 20%, and two on TiN(100) within 31%. On Nb(110) it was five times the measured value, whose surface probably held oxygen. Its dipoles were 28% under the measured one on Cu(111), and 76% under on Pt(111). In PBEsol tests, steps' energies on Cu(111), Cu(100), Ru(0001), Mo(110) and Ir(111) stayed within ±1.5% in slabs 16 to 24 Å thick. Al's were up to 17% higher at 18 Å than at 24 Å with a denser k-mesh and wider smearing, and their dipoles were up to 3.5 times as large, or of the other sign. From 24 to 36 Å, four of Al's then stayed within ±3%, though their dipoles still moved by 10 to 28%. One on Ir(110) varied by ±9% from 18 to 30 Å, one on Pb(100) by ±10% from 18 to 24 Å, and one on Pb(111) by ±13% from 18 to 36 Å. On wide terraces of Cu and Ag, a k-mesh 1.7 times as dense each way moved them by 1 to 3%. Relaxing in each method moved those on Cu, Ru, Mo and TiN(100) by at most 0.5%. None of 13 steps found a lower structure when shaken in a cell twice as long.", "step_energy_meV_per_period": {"r²SCAN+rVV10": 1012, "PBEsol": 937, "RPBE": 856, "LDA": 939}, "step_energy_meV_per_ang": {"r²SCAN+rVV10": 319.4, "PBEsol": 296.9, "RPBE": 267.7, "LDA": 298.8}, "agreement": "The methods agree on its sign, and their range is 17% of their mean.", "changes_in_PBEsol's_energy_per_period_in_numerical_checks": {"a slab about 13 Å thick in place of 18": "-9 meV (1%)", "a k-mesh about 1.25 times as coarse each way": "+17 meV (2%)", "the two flat slabs of the nearest thicknesses in place of the line through all": "-3 meV (0%)"}, "trial_with_spin": "In r²SCAN+rVV10, on the relaxation's k-mesh and begun with 1 μB on each transition-metal atom, the thinner slab kept no moment over 0.05 μB.", "vicinal_face's_surface_energy_J_per_m2": {"r²SCAN+rVV10": 4.188, "PBEsol": 3.876, "RPBE": 3.37, "LDA": 3.936}, "vicinal_face's_work_function_eV": {"r²SCAN+rVV10": 4.69, "PBEsol": 4.65, "RPBE": 4.41, "LDA": 4.83}, "step_dipole_debye_per_period": {"r²SCAN+rVV10": 0.32, "PBEsol": 0.281, "RPBE": 0.289, "LDA": 0.261}, "change_in_PBEsol's_dipole_on_the_thinner_slab": "+0.001 debye (1%)", "in_PBEsol": {"missing_neighbours_per_period_beyond_the_terraces'": 2.0, "estimate_from_the_terrace's_energy_and_square_roots_of_neighbour_counts_meV_per_period": 856, "fall_in_the_step's_energy_by_relaxation_meV_per_period": 258, "slab": {"face": "(750)", "atoms": {"W": 48}, "thickness_in_the_terrace's_layers": 8.0, "cell_ang": [[3.156, 0.0, 0.0], [1.578, 13.577, 0.0], [0.0, 0.0, 29.2]], "upper_face's_atoms_that_lack_neighbours": ["W at 2.37 10.89 23.03; 8 neighbours; moved by +0.00 -0.12 -0.19; bonds -3.1%; d centre -2.22 eV", "W at 3.95 8.83 22.77; 10 neighbours; moved by +0.00 +0.02 -0.09; bonds -1.6%; d centre -2.56 eV", "W at 2.37 6.62 22.40; 10 neighbours; moved by +0.00 +0.01 -0.09; bonds -0.8%; d centre -2.41 eV", "W at 0.79 4.41 22.05; 10 neighbours; moved by +0.00 +0.00 -0.07; bonds -0.8%; d centre -2.39 eV", "W at 2.37 2.21 21.70; 10 neighbours; moved by +0.00 +0.01 -0.05; bonds -0.9%; d centre -2.44 eV", "W at 0.79 0.02 21.39; 11 neighbours; moved by +0.00 +0.02 +0.00; bonds -0.2%; d centre -2.40 eV", "W at 3.95 11.39 21.03; 13 neighbours; moved by +0.00 +0.02 +0.01; bonds -0.7%; d centre -3.08 eV"]}}, "terrace's_surface_energy_J_per_m2": {"r²SCAN+rVV10": 3.865, "PBEsol": 3.574, "RPBE": 3.1, "LDA": 3.631}, "terrace's_work_function_eV": {"r²SCAN+rVV10": 4.97, "PBEsol": 4.9, "RPBE": 4.66, "LDA": 5.06}, "bulk_lattices_ang": {"r²SCAN+rVV10": {"a": 3.168}, "PBEsol": {"a": 3.156}, "RPBE": {"a": 3.198}, "LDA": {"a": 3.142}}, "run_times": ["r²SCAN+rVV10 fit of a bulk lattice, in VASP (1 atoms): 93 s on 16 vCPUs (AMD EPYC).", "PBEsol fit of a bulk lattice, in VASP (1 atoms): 35 s on 16 vCPUs (AMD EPYC).", "RPBE fit of a bulk lattice, in VASP (1 atoms): 32 s on 16 vCPUs (AMD EPYC).", "LDA fit of a bulk lattice, in VASP (1 atoms): 31 s on 16 vCPUs (AMD EPYC).", "PBEsol relaxation of a slab, in VASP, 2 runs (35 to 48 atoms): 665 to 998 s each on 32 vCPUs (AMD EPYC).", "r²SCAN+rVV10 single point of a slab, in VASP, 2 runs (35 to 48 atoms): 507 to 2,554 s each on 32 vCPUs (AMD EPYC, Intel Xeon).", "PBEsol relaxation of a slab, in VASP, 9 runs (4 to 12 atoms): 113 to 1,343 s each on 16 vCPUs (AMD EPYC, Intel Xeon).", "r²SCAN+rVV10 single point of a slab, in VASP, 9 runs (4 to 12 atoms): 396 to 3,182 s each on 16 vCPUs (AMD EPYC, Intel Xeon).", "PBEsol single point of a slab, in VASP, 3 runs (35 to 48 atoms): 1,206 to 3,419 s each on 32 vCPUs (AMD EPYC).", "PBEsol single point of a slab, in VASP, 9 runs (4 to 12 atoms): 134 to 1,195 s each on 16 vCPUs (AMD EPYC, Intel Xeon).", "RPBE single point of a slab, in VASP (48 atoms): 2,181 s on 32 vCPUs (AMD EPYC).", "RPBE single point of a slab, in VASP, 9 runs (4 to 12 atoms): 177 to 1,375 s each on 16 vCPUs (AMD EPYC, Intel Xeon).", "LDA single point of a slab, in VASP (48 atoms): 2,925 s on 32 vCPUs (AMD EPYC).", "LDA single point of a slab, in VASP, 9 runs (4 to 12 atoms): 132 to 1,572 s each on 16 vCPUs (AMD EPYC)."]}